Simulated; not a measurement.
{"formula": "BaSn", "space_group": "Cmcm", "property": "electron–phonon coupling and superconductivity", "method": {"name": "Harmonic phonons and their coupling to the electrons by linear response in r²SCAN, without spin–orbit coupling, and then the isotropic Eliashberg equations, with an assumed μ* of 0.13, the conventional value (arXiv:cond-mat/9604124), which we take at the phonons' root mean square energy", "program": "dft", "known_error": "In our tests on 39 superconductors it gave 0.3 to 5.5 times the measured transition temperature, and typically 1.3 times, on 20 its λ was typically 1.5 times the value inferred from experiment, and a few metals that hardly superconduct, or don't, got transitions of up to 12 K."}, "notes": ["The mesh of phonons stands for a supercell 13 Å wide. The electrons' smearing of 0.4 eV, with which the phonons were calculated, can hide a weak charge-density wave. For the sums over the Fermi surface, the phonons and their coupling were interpolated onto a much denser mesh.", "A transition temperature of zero means that none was found down to 0.1 K."], "caution": "Some of these results are doubtful; see the notes after them.", "structure": {"cell": {"a": 5.374, "b": 12.63, "c": 4.708}, "sites": [["Ba", "4c", 0, 0.1344, 0.25], ["Sn", "4c", 0, 0.4274, 0.25]], "relaxed_in": "r²SCAN", "starting_structure": "a measured one from the Crystallography Open Database"}, "values": {"electron_phonon_coupling_lambda": 0.15, "lambda_by_the_element_that_moves": {"Ba": 0.07, "Sn": 0.07}, "three_lowest_branches_share_of_lambda_percent": 32, "most_strongly_coupled_share_of_the_zone_that_gives_half_of_lambda_percent": 15, "superconducting_temperature_K": 0.0, "superconducting_temperature_at_other_mu_star_K": {"0.10": 0, "0.16": 0}, "superconducting_temperature_anisotropic_K": 0.0, "sommerfeld_coefficient_with_phonon_enhancement_mJ_per_K2_per_mol_of_formula_units": 1.3, "states_of_both_spins_at_fermi_level_per_eV_per_atom": 0.25, "plasma_energy_eV": 1.6, "root_mean_square_fermi_speed_1e6_m_per_s": 0.41, "coupling_weighted_logarithmic_mean_phonon_energy_meV": 8.2, "coupling_weighted_root_mean_square_phonon_energy_meV": 10, "lambda_times_mean_square_phonon_energy_meV2": 15, "phonon_energy_below_which_half_of_lambda_lies_meV": 9.2, "highest_phonon_energy_meV": 18}, "ground_state": {"method": "r²SCAN", "program": "dft", "energy_above_hull_meV_per_atom": 0, "magnetic_order": "none"}, "notes_on_the_results": {"notes": ["With an eighth of the points on the mesh for the Fermi surface, λ comes out 2% lower. The full mesh's density of states is within 3% of the converged one. The phonons' own mesh wasn't refined. The phonons were calculated directly at none of the wavevectors that would double the primitive cell, so an instability there could be missed."]}, "run_times": {"this_property": ["r²SCAN single point (4 atoms, 75 k-points): 6 s on 4 vCPUs (AMD EPYC).", "r²SCAN relaxation (4 atoms, 216 k-points, 2 steps): 9 s on 4 vCPUs (AMD EPYC).", "r²SCAN relaxation (4 atoms, 1,408 k-points, 2 steps): 9 s on 16 vCPUs (AMD EPYC).", "r²SCAN DFPT electron–phonon coupling with its ground state, Boltzmann resistivity and Eliashberg equations (4 atoms, 405 k-points, 15-point q-mesh, 7,680-point fine k- and q-mesh): 21 min on 60 vCPUs (AMD EPYC).", "Together these used 21 vCPU-hours."]}}